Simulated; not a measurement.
{"formula": "Hf2CoRh", "space_group": "Fm-3m", "property": "orbital make-up of the electronic states", "method": {"name": "r²SCAN, with Löwdin's projections of the states", "program": "our DFT code", "known_error": "In our tests on 61 crystals, our DFT code and VASP agreed within 0.05 eV on a centre and 1 point on a share nine times in ten, but another choice of orbitals often changes a share by 10 to 60% of itself, and typically moves a centre by 0.1 eV, or by 0.3 for an early metal's d and 0.7 for a metal's p."}, "notes": ["Our DFT code projects the states on free atoms' orbitals, made orthogonal by Löwdin's method, and our own script averages over energy, so counts and shares are approximate.", "A shell's centre is the mean energy of the middle 80% of its filled states, over all its element's atoms, and its marks are the means around their 10% and 90% points. Its count includes its share of the bonds, so a formally empty shell has one too.", "Energies are from the Fermi level, and states are counted down to −12 eV, or −17 for Hf 5d. A shell may have gaps between its marks, so its centre is a mean and needn't be a level. Weight in a distant band can pull a mark far out, and the centre too.", "Densities of states are of both spins, and are converged to about 5%, except beside narrow peaks and in dips. Those at the Fermi level are averaged over about 0.1 eV, so beside a steep edge they take in its tail.", "The rest of the states lies in shells that aren't named, such as most elements' outer s, or in no orbital, as between the atoms. Most metals' empty p shells aren't projected on, so their neighbours' counts and shares take in part of that weight.", "These states are calculated without spin–orbit coupling, which would split Hf 5d.", "The remaining notes are on the crystal's structure and ground state.", "r²SCAN puts the magnetic metals Cr, Fe and Co too low in energy beside many of their compounds, so one that has been made can seem unstable, most of all where that element is among its competing phases.", "r²SCAN can give a metal moments that are too large, or that the real one lacks, and can choose the wrong order."], "caution": "The crystal's structure or ground state is in some doubt; see the notes after the results.", "values": {"filled_shells": {"Hf 5d": {"electrons_per_atom": 3.0, "centre_eV": -2.91, "lower_mark_eV": -5.0, "upper_mark_eV": -0.6}, "Co 3d": {"electrons_per_atom": 7.8, "centre_eV": -2.58, "lower_mark_eV": -4.2, "upper_mark_eV": -1.5}, "Rh 4d": {"electrons_per_atom": 8.2, "centre_eV": -3.64, "lower_mark_eV": -4.8, "upper_mark_eV": -2.0}}, "states_at_the_fermi_level_per_eV_per_atom": 0.52, "mean_states_per_eV_per_atom_in_ranges_from_the_fermi_level": {"−1.5 to 0 eV": 0.48, "−0.3 to 0 eV": 0.39, "0 to 0.3 eV": 0.68, "0 to 1.5 eV": 0.99}, "shares_at_the_fermi_level_percent": {"Hf 5d": 53, "Rh 4d": 17, "Co 3d": 10, "the rest": 20}, "states_at_the_fermi_level_per_eV_per_atom_of_its_element": {"Hf 5d": 0.55, "Co 3d": 0.21, "Rh 4d": 0.36}}, "structure": {"cell": {"a": 6.441}, "sites": [["Hf", "8c", 0.25, 0.25, 0.25], ["Co", "4a", 0, 0, 0], ["Rh", "4b", 0.5, 0.5, 0.5]], "relaxed_in": "r²SCAN", "starting_structure": "a calculated one from the Alexandria database"}, "ground_state": {"method": "r²SCAN", "program": "our DFT code", "energy_above_hull_meV_per_atom": 57, "magnetic_order": "antiferromagnetic"}, "notes_on_the_results": {"notes": ["Within 1.5 eV of the Fermi level the density of states, per eV and atom and averaged over about 0.1 eV, is highest (1.29) at +1.40 eV. Within 1.5 eV of the Fermi level it is lowest (0.33) at −1.15 eV.", "The remaining notes are on the crystal's structure and ground state.", "A non-collinear magnetic order, of which none was calculated, is likely to be lower.", "In its magnetic order, a distortion strains the crystal by up to 1.8% and shifts atoms by up to 0.01 Å, which is averaged out in the structure that is given."]}, "run_times": {"this_property": ["Our DFT code, r²SCAN single point with density of states (16 atoms, 192 k-points, 1,125-point k-mesh for the density of states, spin-polarised): 91 s on 16 vCPUs (Intel Xeon)."]}}